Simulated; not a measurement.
{"formula": "IrSi3", "space_group": "P6_3mc", "property": "sound speeds, the Debye temperature, and rough estimates of the thermal conductivity", "method": {"name": "Christoffel's equation for sound, starting from the crystal as relaxed in vdW-DF2", "program": "VASP 6.6.1", "in_general": "The elastic constants, from strained cells in the ground state's own method, give the speeds and the Debye temperature. Cahill's model gives the conductivity of a glass, and Slack's formula a rough one for the crystal, with no scattering calculated and the anharmonicity guessed from Poisson's ratio. In our test on 51 measured crystals, with r²SCAN's elastic constants, Slack's was typically off by a factor of 2.6, either way. The ground state's own program gives the stresses. Our own scripts fit the elastic constants to them, and apply the published formulas."}, "caution": "Some of these results are doubtful; see the notes after them.", "structure": {"cell": {"a": 4.891, "c": 6.82}, "sites": [["Ir", "2b", "1/3", "2/3", 0], ["Si", "6c", 0.1659, 0.8341, 0.3032]], "relaxed_in": "vdW-DF2", "starting_structure": "a calculated one from the Materials Project"}, "values": {"longitudinal_sound_speed_of_a_polycrystal_in_km/s": null, "shear_sound_speed_of_a_polycrystal_in_km/s": null, "Debye_mean_of_the_sound_speeds_in_km/s": null, "highest_sound_speed_in_any_direction_in_km/s": null, "lowest_sound_speed_in_any_direction_in_km/s": null, "acoustic_impedance_of_a_polycrystal_in_MRayl": null, "Debye_temperature_from_the_elastic_constants_in_K": null, "least_lattice_thermal_conductivity_at_300_K_by_Cahill's_model_in_W/(m_K)": null, "lattice_thermal_conductivity_at_300_K_by_Slack's_formula_in_W/(m_K)": null}, "notes_on_the_results": {"notes": ["Sound, from the elastic constants by VASP's vdW-DF2: there are no speeds to give.", "Stiffness: a strain of about 2% moves atoms by up to 0.54 Å, too far for the stresses to be taken as linear in it, so there are no reliable elastic constants. The crystal is very soft along that motion, or unstable. Atoms of the site Si move furthest, one of them roughly along [1−1−1], under the strain ε₁ = +0.5%, ε₂ = +1.5%, ε₄ = +1.5%, ε₅ = −2.6%, ε₆ = +1.7% (x along a and y in the plane of a and b).", "A linear fit to the stresses all the same gives, in GPa, C₁₁ = −86.7, C₁₂ = 295, C₁₃ = 41.6, C₃₃ = 162, C₄₄ = 0.9 (atoms relaxed under strains of about 2%, x along a and y in the plane of a and b). By those the crystal would be mechanically unstable. These numbers may be far off, and don't count as results."]}, "run_times": {"this_calculation": ["The learned potential PET-OMat, finite-difference Hessian to precondition DFT's relaxation, 4 runs (8 atoms): 8 to 9 s each on 4 vCPUs (Intel Xeon), summing to 33 s.", "VASP, vdW-DF2 relaxation in a fixed cell for the elastic constants, 4 runs (8 atoms, 1,960 k-points): from 4.0 min (4 steps) to 75 min (19 steps) on 16 vCPUs, summing to 2.2 h.", "Together these used 36 vCPU-hours."]}}